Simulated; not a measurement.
{"film": "amorphous InGaZnO₄ of low density (5.24 g/cm³)", "defect": "one added H", "method": "Plane-wave PAW DFT in VASP 6.6.1, with the potentials In_d, Ga_d_GW, Zn, O and H, at 450 eV, in a periodic amorphous cell of about 72 metal atoms, made self-consistent at the one k-point (¼, ¼, ¼). Each run begins with a rough one in PBEsol, which in a charged cell gives a BRMIX warning, as it starts from neutral atoms. Every run is a single point at a structure that r²SCAN relaxed in our DFT code, in a cell that a learned potential had quenched. A defect's structure is a minimum from a search about one site. It needn't be the lowest there, nor its charge the stable one. The cell has one defect for about 100 O, and a uniform background cancels any charge. Its O are matched to the perfect film's by the least movement, which also names any vacant site, and a distance from the defect is from the nearest of that site and its H. r²SCAN and LAK are meta-GGAs, and HSE06 is a screened hybrid. A shift is a core electron's binding energy, as XPS sees it, less its element's mean in the perfect cell. An initial-state shift has no hole, and is that of the depth of r²SCAN's 1s level, for the metals too. A shift with the hole comes from the cost in total energy of taking an electron from one atom's O 1s, In 3d, Ga 2p or Zn 2p shell and out of the cell, while the valence electrons relax, without spin, and the atoms and the other core electrons are held. That cost less the 1s level's depth is set against its mean over eight O, or two atoms of that metal, drawn at random from the perfect cell, and the difference is added to the initial-state shift. A defect's cell is aligned with the perfect one on the levels of the half of the atoms that lie furthest from the defect. The atoms described are any hydroxyl's O, the nearest metal to any H on metal and, where electrons are trapped, the nearby metal or pair of metals whose spheres gain most s electrons in r²SCAN. Beside an H, those must also match the metals that hold the electrons in our DFT code. If that leaves no O or no metal, the most changed one is added, which is that within 4 Å whose 1s level the defect moves most, up or down. In, Ga and Zn count as bonded to O within 2.65, 2.35 and 2.5 Å, and to H within 2.45, 2.2 and 2.25, and H to O within 1.3.", "film's_making": "The film is modelled by 8 cubic, periodic and stoichiometric cells of 168 atoms, with no surface and no hydrogen of their own. A learned potential cooled each from a melt, at 10 K/ps from 1,900 to 700 K, in a swollen box that it then released, which left it less dense, with wider voids. r²SCAN relaxed the cells to zero pressure, though a cube keeps a shear stress of about 1 GPa, and aged them: it put a vacancy (neutral, and +2) or a proton at each O, or a hydride beside each metal atom, relaxed, undid that and relaxed again, and kept any form that was over 0.04 eV lower with no O–O or metal–metal bond. A wider search can still find lower ones. A sputtered or ALD film isn't made so, and its structure may differ.", "known_errors": "An initial-state shift can have the wrong sign beside a defect: in our first 450 or so defects, r²SCAN's hole added 0.4 to 1.0 eV at a hydroxyl, and took 0.3 to 1.0 eV from a metal with trapped electrons, 0.2 ± 0.1 from a hydride's metal and 0.1 ± 0.2 from an O beside a vacancy. Beside a charged defect that was alone, with no free carriers, the shifts would be roughly 0.2 eV higher for each positive charge and lower for each negative one, which can be 100% of them, and that isn't added. The few drawn atoms leave the zero of the shifts with a hole unsure by about 0.04 eV, or 8% of a shift of 0.5 eV. In five defects' cells, a cutoff of 600 eV or four k-points moved r²SCAN's shifts by at most 0.01 eV, or 2% of their mean size. Between gases, such shifts were within about 5% of those of PySCF with all electrons, though each metal had only two or three gases. No larger cell was tried, and no second code has repeated a film.", "lab_check": "Against hydroxyls' measured O 1s shifts in eight crystalline hydroxides and oxyhydroxides, r²SCAN's were 14% (0.16 eV) off on average, mostly too small, which passes our bar of 25%. LAK's and HSE06's were 12% off. In amorphous InGaZnO₄, ZnGa₂O₄ and ZnAl₂O₄, seven separations of O 1s from a metal's line, less the same in that metal's own oxide, were 92% (0.23 eV) off in r²SCAN, which misses that bar, though the sources themselves scatter by 0.1 to 0.3 eV. The shifts of metal–metal bonds in GaSe and InSe had the right sign and were 33% too small, but are too few for a test. No shift at a vacancy or a hydride was checked.", "series": "XPS shifts: added H atoms in amorphous InGaZnO₄ of low density (5.24 g/cm³)", "cell": {"name": "cell 4, site 95", "atoms_with_no_defect": "In24 Ga24 Zn24 O96", "side_Å": 13.5, "film's_density_g/cm³": 5.24}, "charge": "−1", "hydrogen_is": "a hydroxyl", "atoms_within_4_Å_of_the_defect_or_described_below,_by_their_numbers_in_this_cell,_xyz_in_Å": "H 168: 0.00 0.00 0.00; O 87: -0.42 -0.85 -0.20; Ga 33: -0.02 -1.09 -2.11; O 145: 0.81 0.60 -2.19; Zn 67: -0.08 -2.22 1.18; O 109: 1.82 1.25 1.23; O 95: 1.70 -1.90 1.68; Ga 29: 2.12 -0.19 2.26; O 119: -3.36 -0.09 -0.07; O 148: -1.72 -0.87 -2.80; O 161: -0.19 -3.04 -1.74; Ga 32: -2.98 -1.26 -1.52; Zn 69: 2.50 -0.24 -2.57; O 105: -1.61 -1.97 2.57; O 118: 3.48 -0.53 -0.94; In 15: 1.47 3.27 0.80; Zn 58: 1.23 2.37 -2.62; In 20: -3.18 -0.95 1.75; O 160: 2.37 2.75 -1.01; O 136: 1.37 -1.69 -3.34; In 23: 3.84 1.25 0.16", "about_this_form": ["In r²SCAN this form's highest filled level lies over the conduction edge or within 0.3 eV of it, so in a larger cell the band may take its electrons.", "Its H is bonded as at charge +1, and metals nearby trap the two further electrons. Except in Ga-rich films with no In, such forms nearly always lie over their site's form at +1 in HSE06, even with the Fermi level at the conduction edge.", "The film doesn't go back once this defect is undone, so its changes include a lasting rearrangement."], "atoms": [{"line": "O 1s of atom 87", "is": "a hydroxyl's O", "neighbours_(and_how_many_O_each_metal_has)": "Ga at 1.96 Å (5 O), Zn at 1.98 Å (4 O); H at 0.968 Å", "from_the_defect_Å": 0.97, "in_the_perfect_film": "Ga at 1.87 Å (5 O), Zn at 1.96 Å (4 O), In at 2.10 Å (5 O)", "moved_from_there_Å": 0.52, "initial-state_shift_in_r²SCAN_eV": 0.26, "of_which_the_change_from_the_perfect_film_eV": 0.71, "shift_with_the_hole_eV": {"r²SCAN": 1.11, "LAK": 1.2, "HSE06": 1.1}}, {"line": "In 3d of atom 23", "is": "a metal with a share of the trapped electrons", "neighbours": "O at 2.12, 2.29 and 2.41 Å; nearest metal Ga at 3.07 Å", "from_the_defect_Å": 4.04, "in_the_perfect_film": "O at 2.09, 2.10, 2.10, 2.15 and 2.22 Å; nearest metal Zn at 2.93 Å", "moved_from_there_Å": 2.37, "s_electrons_gained_in_r²SCAN": 0.27, "initial-state_shift_in_r²SCAN_eV": 0.04, "of_which_the_change_from_the_perfect_film_eV": 0.08, "shift_with_the_hole_eV": {"r²SCAN": -0.64, "LAK": -0.57, "HSE06": -0.71}}], "other_atoms_within_4_Å": {"columns": "the atom (and its neighbours), its distance from the defect in Å, its initial-state shift in r²SCAN, and the change in that from the perfect film, in eV", "rows": ["Ga 33 (5 O) 2.37 -0.42 -0.12", "O 145 (GaZn2, was InGaZn2) 2.41 -1.17 -0.83", "Zn 67 (4 O) 2.52 -0.19 0.03", "O 109 (In2Ga) 2.53 -0.17 -0.53", "O 95 (InGaZn) 3.05 -0.28 -0.04", "Ga 29 (4 O) 3.10 -0.10 -0.08", "O 119 (In2Ga) 3.36 -0.05 -0.01", "O 148 (Ga2Zn) 3.40 -0.03 -0.22", "O 161 (InGa2) 3.51 -0.42 -0.03", "Ga 32 (4 O) 3.57 -0.43 -0.16", "Zn 69 (4 O) 3.59 -0.69 -0.61", "O 105 (InZn3) 3.61 0.27 0.04", "O 118 (In2Zn) 3.64 -0.10 -0.29", "In 15 (5 O) 3.67 0.02 -0.18", "Zn 58 (4 O) 3.74 -0.36 -0.27", "In 20 (4 O, was 5 O) 3.75 0.36 0.04", "O 160 (In2Zn2) 3.77 -0.25 -0.43", "O 136 (InGaZn2) 3.99 -0.42 -0.31"]}, "initial-state_shifts_in_r²SCAN_of_the_cell's_95_O_other_than_a_hydroxyl's": {"mean_change_from_the_perfect_film_of_the_10_within_4_Å_eV": -0.26, "greatest_eV": {"here": 0.87, "at_the_same_sites_in_the_perfect_film": 0.77}, "number_over_+0.8_eV": {"here": 1, "at_the_same_sites_in_the_perfect_film": 0}}, "rough_addition_to_the_shifts_beside_the_defect_if_it_were_alone,_with_no_background_or_free_carriers,_as_a_point_charge_in_the_film's_calculated_static_permittivity_eV": -0.25, "mean_seconds_for_one_hole_on_16_vCPUs,_with_the_last_two_starting_from_r²SCAN's_orbitals": {"the start in PBEsol": 394, "r²SCAN": 662, "LAK": 732, "HSE06": 3426}, "run_times": ["r²SCAN ground state, with core levels and field gradients, in VASP, 2 runs (168 to 169 atoms): 452 to 655 s each on 16 vCPUs (AMD EPYC, Intel Xeon).", "single points with a core hole in r²SCAN, then LAK, then HSE06, in VASP, 2 runs (169 atoms): 4,949 to 5,481 s each on 16 vCPUs (AMD EPYC).", "LAK ground state, with core levels and field gradients, in VASP (169 atoms): 1,105 s on 16 vCPUs (AMD EPYC).", "HSE06 ground state, with core levels and field gradients, in VASP (169 atoms): 3,210 s on 16 vCPUs (Intel Xeon)."]}